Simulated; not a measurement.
{"material": "amorphous Ge₂₂Sb₁₄Sn₅Se₅₉", "nominal_atomic_percent": {"Ge": 22.0, "Sb": 14.0, "Se": 59.0, "Sn": 5.0}, "how_its_cells_were_made": "A learned potential (a NEP) cooled 6 melts of about 100 atoms (starting temperature 1200 K) at 0.7 K/ps, under 0.3 GPa, and another, PET-MAD, annealed them. VASP, in r²SCAN+rVV10 without spin, then relaxed each glass's atoms and volume at 0 K. The melts were cooled under a load, which was chosen to bring six trial glasses near their measured densities. So fast a quench leaves more disorder than a real glass has, and the composition may really crystallise or unmix.", "cell": "Number 2 of 6. One cell's values scatter about the glass's.", "atoms_in_the_cell": {"Ge": 22, "Sb": 14, "Se": 59, "Sn": 5}, "structure": {"method": "A learned potential's quench, last relaxed in r²SCAN+rVV10 by our DFT code.", "cubic_cell_side_angstrom": 14.392, "positions_angstrom": {"Ge": [[11.71, 9.81, 10.79], [9.75, 7.04, 9.65], [10.61, 6.66, 3.94], [14.21, 4.69, 0.36], [12.04, 9.44, 3.8], [0.75, 13.3, 0.77], [5.92, 2.62, 4.82], [2.26, 3.11, 4.93], [0.12, 2.99, 2.27], [4.07, 8.57, 2.72], [6.85, 8.07, 4.39], [0.29, 1.73, 12.97], [12.22, 0.16, 11.09], [2.82, 6.59, 13.33], [6.13, 11.27, 5.49], [9.23, 3.63, 3.54], [9.92, 14.32, 2.24], [1.96, 7.82, 9.67], [5.92, 13.36, 10.09], [6.22, 1.82, 1.34], [3.81, 1.65, 9.6], [6.1, 7.91, 13.85]], "Sb": [[8.65, 0.28, 12.85], [11.22, 13.54, 5.74], [13.75, 8.1, 6.97], [9.68, 3.7, 9.07], [11.33, 8.95, 0.28], [0.31, 11.53, 11.95], [12.07, 4.06, 11.98], [4.56, 14.33, 13.49], [11.82, 3.08, 3.96], [2.85, 11.88, 2.96], [14.02, 9.14, 13.51], [14.05, 0.71, 5.45], [7.1, 5.57, 11.71], [2.46, 4.64, 8.56]], "Se": [[9.46, 3.48, 11.69], [10.59, 10.71, 12.73], [8.64, 2.07, 1.66], [12.32, 2.14, 9.53], [11.79, 10.92, 1.99], [5.8, 10.18, 3.06], [1.23, 0.44, 11.3], [5.28, 3.46, 2.68], [5.7, 2.33, 13.51], [1.0, 6.74, 5.61], [1.5, 1.25, 0.6], [3.69, 11.8, 6.18], [11.51, 5.55, 9.16], [7.88, 3.75, 5.52], [1.95, 9.46, 3.24], [6.63, 12.89, 12.41], [12.27, 1.71, 13.28], [11.28, 1.7, 6.19], [6.07, 0.33, 5.12], [1.95, 4.41, 2.99], [0.26, 3.3, 6.2], [0.79, 4.0, 12.61], [4.25, 3.73, 6.18], [3.66, 12.76, 10.19], [9.81, 13.85, 10.76], [9.17, 13.27, 4.21], [13.01, 11.62, 10.0], [9.95, 8.78, 4.8], [9.45, 13.0, 0.32], [3.93, 8.56, 0.27], [2.63, 11.93, 0.23], [5.63, 7.79, 11.51], [13.29, 12.87, 13.79], [6.5, 9.09, 6.6], [12.97, 7.93, 11.46], [11.12, 5.23, 5.7], [3.9, 6.95, 8.52], [0.52, 5.96, 9.72], [13.51, 10.29, 5.44], [1.04, 6.72, 0.66], [12.63, 7.34, 2.82], [9.05, 5.74, 2.41], [9.31, 7.11, 12.02], [0.34, 12.71, 3.01], [6.95, 11.84, 8.65], [7.93, 5.89, 8.71], [4.55, 6.74, 4.07], [7.62, 9.55, 0.02], [2.28, 8.71, 11.82], [5.42, 14.01, 1.54], [11.93, 5.28, 14.36], [6.22, 1.29, 9.86], [10.23, 9.25, 8.95], [6.58, 5.67, 14.34], [1.13, 9.58, 8.31], [4.02, 3.91, 10.51], [2.38, 0.8, 4.4], [0.41, 14.08, 7.7], [12.09, 0.75, 2.44]], "Sn": [[0.58, 1.99, 9.04], [4.49, 10.66, 8.62], [8.11, 9.73, 11.76], [3.07, 8.39, 6.13], [3.84, 0.12, 6.67]]}}, "density": {"method": "The volume that VASP's r²SCAN+rVV10 gave after the learned potential's quench.", "known_error": "It was about 4% under the measured density in 32 chalcogenide glasses and films.", "g_per_cm3": 4.77}, "thermal_conductivity": {"method": "Calculated by the harmonic theory of Allen and Feldman, in r²SCAN+rVV10 without spin, by our plane-wave PAW DFT code. That relaxed the cell's atoms again at its volume, to 0.003 eV/Å, and found its force constants by perturbation theory, at 300 eV and Γ. They were interpolated to 4×4×4 wavevectors, with the long-ranged forces of the Born charges. A mode's diffusivity sums its couplings to the others by the heat flux, and we gave that sum's delta function a Gaussian's standard deviation of 0.38 meV, which is four spacings of the lower half of the modes. The modes have Bose–Einstein statistics, and the structure is frozen at every temperature. Anharmonicity, the long free paths of sound waves, any electrons' heat and a film's interfaces are left out.", "known_error": "It usually reads low, and it failed its check on changes. For about 35 chalcogenide glasses and films at room temperature, it gave a median of about 0.75 of the measured value, and 0.6 to 1.15 for eight in ten. Most bulk selenides read about 0.7, as did Ge₂Sb₂Te₅, the best-measured film, while one laboratory's films and two Te-rich glasses mostly read high. It followed the changes among bulk Ge–Ga–Se glasses, but among like tellurides it did worse than assuming none. Other temperatures are unchecked, and many such glasses soften or crystallise below 600 K.", "at_300_k_w_per_m_k": 0.148, "along_x_y_and_z_at_300_k_w_per_m_k": [0.149, 0.137, 0.156], "by_temperature_w_per_m_k": {"100 K": 0.134, "150 K": 0.142, "200 K": 0.145, "250 K": 0.147, "300 K": 0.148, "400 K": 0.148, "500 K": 0.149, "600 K": 0.149}}, "dielectric_response": {"method": "Perturbation theory in r²SCAN+rVV10 by our DFT code, on one shifted k-point, with the ions' part from the harmonic modes at Γ. One soft mode can dominate that part in a cell.", "known_error": "These weren't checked against measurements, and defect levels in a quenched cell's gap can inflate them. In 99 chalcogenide cells the electronic constant was a median 6% above that of a method in VASP, and the static one 9%. In this cell, the program warned that the k-points may be too few for this response.", "electronic_dielectric_constant": 9.26, "static_dielectric_constant": 17.1, "mean_born_charges_e": {"Ge": 2.35, "Sb": 2.47, "Se": -1.71, "Sn": 2.85}}, "run_times": ["r²SCAN+rVV10 relaxation, perturbation theory with a field and Allen–Feldman sums in our DFT code (100 atoms): 1,242 s on 16 vCPUs (AMD EPYC)."]}